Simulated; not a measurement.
{"formula": "CaBi2UO8", "space_group": "Cmmm", "property": "relaxed structure and formation energy", "method": {"name": "r²SCAN", "program": "dft", "known_error": "On compounds of Pa to Cm in our tests, with or without rVV10, it missed over 50 measured formation enthalpies by 0.07 to 0.08 eV per atom and 147 volumes by 2.2% on average. Its competing phases and elements may have used any of our builds. Put on one zero, their energies agreed within 0.13 meV per atom in nine of ten, but about one magnetic run in fifty ended in another state."}, "notes": ["A learned potential took the relaxation's first steps, and DFT finished it. No distortion of lower symmetry was looked for, except any that an order of spins or orbitals brings, so the crystal may be unstable against one.", "The values with spin–orbit coupling rest on a further run, with no atom moved. All the others leave it out. With Pa to Cm we haven't tested the coupling's effect on the formation energy against measurement, and it can differ much between functionals and between programs.", "The hull is built from a list of measured and predicted phases of these elements, in the same method. Most of those were relaxed by a learned potential and then loosely by DFT, which in a few left the potential's cell as it was.", "In our tests the cohesive energies of Th to Cm missed by up to 1 eV per atom.", "Without spin–orbit coupling, which lowers free atoms of Tl, Pb, Bi and Po, the cohesive energy is too high.", "A label such as O1 counts that element's sites, in the structure's order.", "Our list of phases has no other structure of this formula, so none was compared.", "Uranium has no stable isotope, so this crystal is radioactive."], "caution": "Some of these results are doubtful; see the notes after them.", "values": {"formation_energy_eV_per_atom": -2.19, "energy_above_hull_meV_per_atom": 99, "cohesive_energy_eV_per_atom": 5.09, "band_gap_eV": 0.0, "states_at_fermi_level_per_eV_per_atom": 0.15, "unenhanced_sommerfeld_coefficient_mJ_per_K2_per_mol_of_atoms": 0.36, "density_g_per_cm3": 7.51, "volume_Å3_per_atom": 15.18, "magnetic_order": "none", "formation_energy_with_spin_orbit_eV_per_atom": -2.129, "band_gap_with_spin_orbit_eV": 0.0, "states_at_fermi_level_with_spin_orbit_per_eV_per_atom": 0.15, "dimensions_of_bonding": 3, "is_polar": false, "nearest_neighbours_Å": {"U–O": 2.04, "Bi–O": 2.17, "Ca–O": 2.3}, "neighbours": {"Ca": "6 O (2 at 2.30 and 4 at 2.37 Å) [CaO₆ octahedron, angles 69 to 111°]", "Bi": "6 O (2 at 2.17, 2 at 2.26 and 2 at 2.28 Å) [BiO₆ octahedron, angles 75 to 103°]", "U": "6 O (4 at 2.04 and 2 at 2.19 Å) [UO₆ octahedron, angles 82 to 98°]", "O1": "2 Bi at 2.17 Å and 1 Ca at 2.30 Å", "O2": "1 U at 2.19 Å and 2 Bi at 2.28 Å", "O3": "1 U at 2.04 Å, 1 Bi at 2.26 Å and 1 Ca at 2.37 Å"}, "shortest_distances_of_other_pairs_Å": {"Bi–Bi": 3.44, "Ca–U": 3.49, "Ca–Bi": 3.98}, "lowest_mixture_of_other_formulas": [{"formula": "BiO2", "space_group": "C2/c", "share_of_atoms": 0.5, "formation_energy_eV_per_atom": -1.1, "structure_is_from": "the Materials Project"}, {"formula": "CaUO4", "space_group": "R-3m", "share_of_atoms": 0.5, "formation_energy_eV_per_atom": -3.479, "structure_is_from": "the Materials Project"}], "energy_above_that_mixture_meV_per_atom": 99}, "structure": {"cell": {"a": 7.178, "b": 7.264, "c": 6.988}, "sites": [["Ca", "2a", 0, 0, 0], ["Bi", "4l", 0, 0.5, 0.2459], ["U", "2d", 0, 0, 0.5], ["O", "4i", 0, 0.317, 0], ["O", "4j", 0, 0.3021, 0.5], ["O", "8o", 0.1866, 0, 0.2801]], "relaxed_in": "r²SCAN", "before_relaxation": {"source": "a calculated one from the Alexandria database", "space_group": "Cmmm", "cell": {"a": 7.27, "b": 7.368, "c": 7.029}, "sites": [["Ca", "2a", 0, 0, 0], ["Bi", "4l", 0, 0.5, 0.2463], ["U", "2d", 0, 0, 0.5], ["O", "4i", 0, 0.315, 0], ["O", "4j", 0, 0.2989, 0.5], ["O", "8o", 0.1856, 0, 0.2806]]}}, "notes_on_the_results": {"notes": ["The states at the Fermi level are averaged over about 0.1 eV. Its bands overlap so little that this average may be what gives it most of them, so they and the Sommerfeld coefficient are only rough.", "Through its 6 O, Ca shares edges with 2 U, and corners with 8 Bi. Through its 6 O, Bi shares edges with 2 Bi, and corners with 4 Ca and 4 U. Through its 6 O, U shares edges with 2 Ca, and corners with 8 Bi.", "The formation energy is relative to fcc Ca, rhombohedral Bi, α-U and O₂ molecules.", "No moments survive from a start with parallel spins.", "It has no gap, as the valence and conduction bands overlap, by at least 0.16 eV.", "With spin–orbit coupling it has no gap, as the valence and conduction bands overlap by at least 0.14 eV. Without it there is none, as they overlap by at least 0.16 eV. The two overlaps come from different k-points, so a change in them needn't all be the coupling's.", "Its bands, in r²SCAN, touch or overlap only slightly, and that functional can close a real gap."]}, "run_times": {"relaxation_and_ground_state": ["The learned potential PET-OMat, first guess at the structure, which DFT may not use (12 atoms): 8 s on 4 vCPUs (AMD EPYC).", "r²SCAN single point, 3 runs (12 atoms): from 12 s (150 k-points, light settings) to 36 s (72 k-points, spin-polarised) on 4 vCPUs (Intel Xeon), summing to 71 s.", "r²SCAN single point (12 atoms, 500 k-points): 17 s on 16 vCPUs (Intel Xeon).", "r²SCAN relaxation (12 atoms, 200 k-points, 7 steps): 46 s on 16 vCPUs (Intel Xeon).", "r²SCAN single point with band energies, 2 runs (12 atoms, 256 k-points): 11 s (bands at 222 k-points) and 23 s (bands at 617 k-points) on 16 vCPUs (Intel Xeon).", "r²SCAN single point with band energies, 2 runs (12 atoms, 256 k-points): 26 s (bands at 10 k-points) and 30 s (bands at 26 k-points) on 4 vCPUs (Intel Xeon).", "r²SCAN single point with density of states (12 atoms, 108 k-points, 864-point k-mesh for the density of states): 14 s on 16 vCPUs (Intel Xeon).", "r²SCAN+SOC single point with density of states (12 atoms, 108 k-points, 864-point k-mesh for the density of states): 47 s on 16 vCPUs (Intel Xeon).", "r²SCAN+SOC single point with band energies (12 atoms, 108 k-points, bands at 13 k-points): 16 s on 16 vCPUs (Intel Xeon).", "Together these used 55 vCPU-minutes."]}}